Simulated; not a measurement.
{"formula": "C32H40N2O4", "space_group": "P1", "property": "spin–orbit splittings at the band edges", "method": {"name": "r²SCAN with spin–orbit coupling", "program": "dft", "known_error": "In our tests on 11 semiconductors with no atom heavier than tellurium, r²SCAN's split-off energies were typically 5% under the measured ones (in Carrier and Wei, arXiv:cond-mat/0403409), while its gaps are usually too narrow, and its spin splittings have had only one test against measurement (Sakano et al., arXiv:1205.3005)."}, "notes": ["The bands, and so the gap, were made self-consistent with spin–orbit coupling, with no atom moved.", "Coordinates of k are in the reciprocal axes of the conventional cell.", "The remaining notes are on the crystal's structure and ground state.", "In a crystal of molecules, the gap in r²SCAN+rVV10 was typically 35 to 45% narrower than by G₀W₀ in our tests."], "values": {"r²SCAN_gap_without_the_coupling_eV": 3.15, "r²SCAN_gap_with_the_coupling_eV": 3.15, "valence_top_at": "near k = (0.5, 0.33, 0.5)", "conduction_bottom_at": "zone-boundary point k = (0.5, 0, 0)", "valence_spin_splitting_meV": 0, "valence_spin_splitting_coefficient_α_eV_Å": "under 0.05", "conduction_spin_splitting_meV": 0, "conduction_spin_splitting_coefficient_α_eV_Å": "under 0.05"}, "structure": {"cell": {"a": 7.846, "b": 8.225, "c": 10.41, "alpha": 84.09, "beta": 86.95, "gamma": 76.03}, "sites": [["C", "1a", 0, 0, 0], ["C", "1a", 0.008, 0.5402, 0.7722], ["C", "1a", 0.0154, 0.4484, 0.0086], ["C", "1a", 0.0216, 0.9842, 0.2388], ["C", "1a", 0.0398, 0.0489, 0.6416], ["C", "1a", 0.067, 0.0298, 0.874], ["C", "1a", 0.0921, 0.0128, 0.1062], ["C", "1a", 0.2068, 0.0864, 0.6248], ["C", "1a", 0.2344, 0.0708, 0.8561], ["C", "1a", 0.2571, 0.0543, 0.0886], ["C", "1a", 0.3013, 0.099, 0.7298], ["C", "1a", 0.3266, 0.0815, 0.9672], ["C", "1a", 0.363, 0.6316, 0.1908], ["C", "1a", 0.3808, 0.6942, 0.4646], ["C", "1a", 0.417, 0.5131, 0.4324], ["C", "1a", 0.4359, 0.3217, 0.2569], ["C", "1a", 0.441, 0.6122, 0.0537], ["C", "1a", 0.4618, 0.4928, 0.2866], ["C", "1a", 0.5841, 0.4027, 0.4994], ["C", "1a", 0.6303, 0.7371, 0.8146], ["C", "1a", 0.6395, 0.6019, 0.0445], ["C", "1a", 0.6564, 0.4982, 0.279], ["C", "1a", 0.6859, 0.4214, 0.8553], ["C", "1a", 0.6912, 0.8433, 0.5706], ["C", "1a", 0.7178, 0.5807, 0.905], ["C", "1a", 0.7356, 0.3814, 0.3965], ["C", "1a", 0.7313, 0.748, 0.6895], ["C", "1a", 0.7417, 0.4686, 0.1462], ["C", "1a", 0.9, 0.6514, 0.6707], ["C", "1a", 0.9176, 0.5744, 0.9046], ["C", "1a", 0.9341, 0.4754, 0.1425], ["C", "1a", 0.9724, 0.0221, 0.7638], ["H", "1a", 0.0148, 0.3217, 0.9861], ["H", "1a", 0.0277, 0.4071, 0.7563], ["H", "1a", 0.0617, 0.6245, 0.5018], ["H", "1a", 0.1396, 0.5642, 0.77], ["H", "1a", 0.1534, 0.4548, 0.005], ["H", "1a", 0.2061, 0.0839, 0.4387], ["H", "1a", 0.2228, 0.6331, 0.1925], ["H", "1a", 0.2775, 0.3408, 0.4751], ["H", "1a", 0.2581, 0.7683, 0.4236], ["H", "1a", 0.2959, 0.3239, 0.2613], ["H", "1a", 0.3272, 0.0635, 0.1733], ["H", "1a", 0.3709, 0.6982, 0.5694], ["H", "1a", 0.3734, 0.7534, 0.2186], ["H", "1a", 0.3716, 0.7183, 0.9893], ["H", "1a", 0.4278, 0.1309, 0.7148], ["H", "1a", 0.4155, 0.4992, 0.0195], ["H", "1a", 0.4532, 0.1138, 0.9545], ["H", "1a", 0.4854, 0.2913, 0.1604], ["H", "1a", 0.5021, 0.2186, 0.325], ["H", "1a", 0.4854, 0.7536, 0.4278], ["H", "1a", 0.4948, 0.7349, 0.7964], ["H", "1a", 0.5598, 0.2811, 0.5372], ["H", "1a", 0.546, 0.4336, 0.8422], ["H", "1a", 0.5736, 0.9366, 0.5423], ["H", "1a", 0.6128, 0.4627, 0.5817], ["H", "1a", 0.6207, 0.8497, 0.8655], ["H", "1a", 0.6579, 0.7237, 0.0696], ["H", "1a", 0.6615, 0.6268, 0.296], ["H", "1a", 0.7365, 0.3422, 0.1236], ["H", "1a", 0.7339, 0.31, 0.9219], ["H", "1a", 0.7521, 0.3971, 0.7621], ["H", "1a", 0.7765, 0.2511, 0.3721], ["H", "1a", 0.8521, 0.4135, 0.4298], ["H", "1a", 0.8587, 0.8785, 0.3448], ["H", "1a", 0.8443, 0.9939, 0.777], ["H", "1a", 0.8733, 0.9685, 0.0136], ["H", "1a", 0.9273, 0.7006, 0.9246], ["H", "1a", 0.9427, 0.5985, 0.1703], ["H", "1a", 0.9681, 0.0411, 0.5572], ["H", "1a", 1.0061, 0.3799, 0.2139], ["O", "1a", 0.086, 0.0221, 0.3336], ["O", "1a", 0.2603, 0.4616, 0.4771], ["O", "1a", 0.2765, 0.1135, 0.5045], ["O", "1a", 0.8872, 0.9144, 0.2481], ["N", "1a", 0.8234, 0.8038, 0.4842], ["N", "1a", 0.9496, 0.6867, 0.5474]], "relaxed_in": "r²SCAN+rVV10", "starting_structure": "a measured one from the Crystallography Open Database"}, "ground_state": {"method": "r²SCAN+rVV10", "program": "dft", "energy_above_hull_meV_per_atom": 119, "magnetic_order": "none"}, "notes_on_the_results": {"notes": ["Without the coupling, neither edge is a threefold level that lies clear of the other bands, so no split-off energy is given.", "Spins at the valence edge: the band's two branches lie within 1 meV of each other. Near the zone-boundary point k = (0.5, 0.5, 0.5) they have no splitting that is linear in k, or one with a coefficient under 0.05 eV Å.", "Spins at the conduction edge: the band's two branches lie within 1 meV of each other. Near the zone-boundary point k = (0.5, 0, 0) they have no splitting that is linear in k, or one with a coefficient under 0.05 eV Å.", "The remaining notes are on the crystal's structure and ground state.", "Its volume ends 6% smaller than in the measured structure from which it began. The calculation leaves out thermal and zero-point expansion."]}, "run_times": {"this_property": ["r²SCAN single point, 2 runs (78 atoms): 21 s (18 k-points) and 54 s (64 k-points) on 16 vCPUs (Intel Xeon).", "r²SCAN single point with band energies, 2 runs (78 atoms, 18 k-points): 30 s (bands at 95 k-points) and 58 s (bands at 62 k-points) on 16 vCPUs.", "r²SCAN+SOC single point with band energies (78 atoms, 18 k-points, with a search for the band edges over many further k-points): 93 s on 16 vCPUs (AMD EPYC).", "Together these used 68 vCPU-minutes."]}}